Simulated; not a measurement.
{"formula": "CaCrF4", "space_group": "I4/mcm", "property": "magnetic ground state among collinear orders", "method": {"name": "r²SCAN+U (U = 1 eV on Cr)", "program": "dft", "known_error": "On oxides and halides with a U in our tests, it told rightly whether a magnet has a net moment or is an antiferromagnet in 158 of 184, missed measured ordered moments by 0.3 μB on average, and gave an order to 10 of 11 that really have none. Its competing phases and elements may have used one too. Put on one zero, their energies agreed within 0.13 meV per atom in nine of ten, but about one magnetic run in fifty ended in another state."}, "notes": ["The moments are spins alone, and a site's is that within a sphere whose radius is about 0.4 of its atom's shortest bond.", "In our tests on five chlorides and bromides, the gap in r²SCAN with a U was up to 1.5 eV too narrow. We have tested no fluoride, whose gap may be several eV too narrow."], "caution": "Some of these results are doubtful; see the notes after them.", "structure": {"cell": {"a": 5.421, "c": 10.592}, "sites": [["Ca", "4a", 0, 0, 0.25], ["Cr", "4d", 0, 0.5, 0], ["F", "16l", 0.185, 0.685, 0.13]], "relaxed_in": "r²SCAN+U (U = 1 eV on Cr)", "starting_structure": "a calculated one from the Alexandria database"}, "values": {"magnetic_order": "ferromagnetic", "kind_of_order_is_decided_in_this_method": false, "net_moment_μB_per_formula_unit": 4.0, "magnetisation_T": 0.6, "site_moments_μB": {"Cr": 3.09}, "list_of_orders": [{"order": "parallel spins", "energy_meV_per_magnetic_atom": 0}, {"order": "spins opposed in none of the Cr–Cr pairs at 3.83 Å and all at 5.30 Å", "energy_meV_per_magnetic_atom": 0.1}, {"order": "spins opposed in 1/4 of the Cr–Cr pairs at 3.83 Å and none at 5.30 Å", "energy_meV_per_magnetic_atom": 1.1}, {"order": "spins opposed in half of the Cr–Cr pairs at 3.83 Å and half at 5.30 Å", "energy_meV_per_magnetic_atom": 2.2}, {"order": "spins opposed in all of the Cr–Cr pairs at 3.83 Å and all at 5.30 Å", "energy_meV_per_magnetic_atom": 4.4}]}, "ground_state": {"method": "r²SCAN+U", "program": "dft", "energy_above_hull_meV_per_atom": 0}, "notes_on_the_results": {"notes": ["By their coarse meshes of k-points, the list's energies can be several meV off.", "The lowest calculated mixture of competing phases rests on the fitted energy of Cr, with which that metal's compounds are usually off by 0.1 eV for each of its atoms, and seldom by over 0.3. Alloys and other metal-rich compounds of Cr are left out in r²SCAN+U, and one of them might lower the mixture.", "The magnetic order is undecided, since the lowest states are too close to rank with confidence. One of them has opposed spins and no net moment, and the values are for another.", "This is the lowest state found from eight collinear starts. The list's distances and energies, per Cr, are from rougher runs with fewer k-points, on the structure relaxed from parallel spins. With the full k-points, and relaxed only where that promised a gain, the best other state lies 0.1 meV per Cr higher. The gap depends on the order: in r²SCAN+U and on the same k-points, another state, with opposed spins and no net moment, has a gap that is 0.17 eV wider. The list leaves out further states, from +2.3 up.", "The electrons with a U may settle in several states, and this is the lowest that a search found in this cell."]}}